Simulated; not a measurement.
{"formula": "Ba2Pd8As", "space_group": "Amm2", "property": "optical response and colour of a metal", "method": {"name": "r²SCAN", "program": "dft", "known_error": "In our tests on 21 metals, its reflectance near 633 nm missed the measured one by 4 percentage points in the median, but by 19 to 28 in copper, TiN and AuAl₂, and in an earlier test by 38 in VN."}, "notes": ["The spectrum is that of independent particles, without local fields or spin–orbit coupling. The free electrons' damping isn't calculated, but taken as 0.1 eV. The transitions between bands are smeared by 0.1 eV, and their lifetimes, which would smooth peaks and dips, are left out.", "A reflectance is a flat surface's at normal incidence, and the colour is that of its mirror reflection in daylight. They and ε are means over polarisations. The film is free-standing and has that mean ε, and the sunlight is AM1.5G. The sphere is far smaller than the wavelength, and a value for a range is a mean over photon energy.", "The lowest plasmon is taken as the first energy at which ε₁ rises through zero with an ε₂ under 2, or under 5 if that zero is sharp. The strongest peak of energy loss can lie far higher. Over 8 eV ε₁ often grazes zero, so the plasmon can be many eV wide, and another zero could have counted. Its energy hasn't been tested against measurement."], "structure": {"cell": {"a": 4.392, "b": 18.387, "c": 5.429}, "sites": [["Ba", "4d", 0, 0.1209, 0], ["Pd", "2a", 0, 0, 0.4927], ["Pd", "2b", 0.5, 0, 0.1532], ["Pd", "4d", 0, 0.2081, 0.5022], ["Pd", "4e", 0.5, 0.1162, 0.4936], ["Pd", "4e", 0.5, 0.2507, 0.253], ["As", "2b", 0.5, 0, 0.6995]], "relaxed_in": "r²SCAN", "starting_structure": "a calculated one, made by putting other elements into a structure from the Materials Project or the Crystallography Open Database and relaxing it with the learned potential PET-OMat"}, "values": {"unscreened_plasma_energy_of_free_electrons_eV": 2.86, "least_unscreened_plasma_energy_over_polarisations_eV": 1.75, "polarisation_of_plasmon_and_onset": "along a", "lowest_plasmon_eV": 23.09, "interband_onset_eV": null, "reflectance_percent": {"450 nm": 50, "550 nm": 54, "633 nm": 53, "650 nm": 54}, "permittivity_at_633_nm": {"ε1": -0.69, "ε2": 19}, "interband_ε2": {"0.5 eV": 39, "0.75 eV": 35, "1 eV": 33, "1.25 eV": 29, "1.5 eV": 22, "2 eV": 18, "3 eV": 10, "5 eV": 4.8}, "plasmonic_quality_−ε1/ε2_at_633_nm": 0.04, "colour_CIELAB": {"L*": 78, "a*": -1, "b*": 3, "C*": 3}, "sunlight_absorbed_by_an_opaque_piece_percent": 44, "daylight_through_a_10_nm_film_percent": 27, "width_of_hyperbolic_range_eV": 0.0, "absorption_of_a_small_sphere_in_water_um2_per_um3": {"400 to 700 nm": 19, "700 to 1350 nm": 5.5}, "mean_interband_ε2_from_800_to_2500_nm": 31}, "ground_state": {"method": "r²SCAN", "program": "dft", "energy_above_hull_meV_per_atom": 0, "magnetic_order": "none"}, "notes_on_the_results": {"notes": ["The free electrons' plasma energy is 2.86 eV (3.5 along a, 1.7 along b and 3.1 along c). The plasmon is given for light polarised along a, where the crystal conducts best. That polarisation's ε₁ first rises through zero at 1.02 eV, but with an ε₂ of 21 that is too damped to count as a plasmon. The lowest zero that is sharp, or has little loss, is the plasmon at 23.09 eV.", "For light polarised along a, the ε₂ of the transitions between bands is already over 1 at 0.3 eV, the lowest energy that is looked at, so no onset is given. A clear window, in which it stays under 1 just above the plasmon, is looked for only where the plasmon lies under 5 eV.", "At 633 nm, by axis, ε is −2.0 + 24i along a, 2.4 + 16i along b and −2.5 + 16i along c. Depending on the polarisation, it reflects 58% along a, 48% along b and 53% along c, a contrast of 10 points.", "The absorption of a small sphere of it in water has no strong, clear peak between 0.5 and 5 eV, but rises to 86 μm² per μm³ by 5 eV. The sphere's plasmon needs ε₁ near −3.5 and a small ε₂.", "From 5.52 eV to 8 eV, the highest that is looked at, ε₁ is negative for one polarisation and positive for another, and that is the widest of several such stretches. But to count as hyperbolic it has to be larger in size than ε₂ in both, and no such range is 0.05 eV wide. Within that stretch it comes nearest at 6.64 eV, where ε is 0.53 + 3.3i along a, −0.10 + 3.4i along b and −0.45 + 3.9i along c."]}, "run_times": {"this_property": ["r²SCAN single point with independent-particle optics (11 atoms, 270 k-points, 135-point k-mesh for the optics, 205 bands, k·p interpolation between the k-points): 3.2 min on 4 vCPUs (AMD EPYC)."]}}